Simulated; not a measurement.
{"formula": "Rb3PtP2", "space_group": "C2/c", "property": "orbital make-up of the electronic states", "method": {"name": "r²SCAN+rVV10, with Löwdin's projections of the states", "program": "our DFT code", "known_error": "In our tests on 61 crystals, our DFT code and VASP agreed within 0.05 eV on a centre and 1 point on a share nine times in ten, but another choice of orbitals often changes a share by 10 to 60% of itself, and typically moves a centre by 0.1 eV, or by 0.3 for an early metal's d and 0.7 for a metal's p."}, "notes": ["Our DFT code projects the states on free atoms' orbitals, made orthogonal by Löwdin's method, and our own script averages over energy, so counts and shares are approximate.", "A shell's centre is the mean energy of the middle 80% of its filled states, over all its element's atoms, and its marks are the means around their 10% and 90% points. Its count includes its share of the bonds, so a formally empty shell has one too.", "Energies are from the Fermi level, and states are counted down to −12 eV, or −17 for Rb 4p and P 3p. A shell may have gaps between its marks, so its centre is a mean and needn't be a level. Weight in a distant band can pull a mark far out, and the centre too.", "Densities of states are of both spins, and are converged to about 5%, except beside narrow peaks and in dips. Those at the Fermi level are averaged over about 0.1 eV, so beside a steep edge they take in its tail.", "The empty d shell of Rb isn't projected on, though those of Ca, Sr and Ba are. So the other atoms' figures take in part of that weight, and can read up to about a fifth higher than they would beside one of those three.", "The rest of the states lies in shells that aren't named, such as most elements' outer s, or in no orbital, as between the atoms. Most metals' empty p shells aren't projected on, so their neighbours' counts and shares take in part of that weight.", "These states are calculated without spin–orbit coupling, which would split Pt 5d and Rb 4p."], "values": {"filled_shells": {"Rb 4p": {"electrons_per_atom": 6.0, "centre_eV": -12.71, "lower_mark_eV": -13.2, "upper_mark_eV": -12.4}, "Pt 5d": {"electrons_per_atom": 9.2, "centre_eV": -2.82, "lower_mark_eV": -4.5, "upper_mark_eV": -1.9}, "P 3p": {"electrons_per_atom": 4.0, "centre_eV": -2.98, "lower_mark_eV": -6.9, "upper_mark_eV": -0.7}}, "states_at_the_fermi_level_per_eV_per_atom": 0.13, "mean_states_per_eV_per_atom_in_ranges_from_the_fermi_level": {"−1.5 to 0 eV": 0.35, "−0.3 to 0 eV": 0.16, "0 to 0.3 eV": 0.18, "0 to 1.5 eV": 0.28}, "shares_at_the_fermi_level_percent": {"P 3p": 61, "Pt 5d": 19, "the rest": 20}, "states_at_the_fermi_level_per_eV_per_atom_of_its_element": {"Pt 5d": 0.14, "P 3p": 0.23}}, "structure": {"cell": {"a": 10.055, "b": 10.011, "c": 7.414, "beta": 91.75}, "sites": [["Rb", "4e", 0, 0.1101, 0.25], ["Rb", "8f", 0.1706, 0.4367, 0.481], ["Pt", "4e", 0, 0.7681, 0.25], ["P", "8f", 0.2127, 0.2363, 0.8606]], "relaxed_in": "r²SCAN+rVV10", "starting_structure": "a calculated one from the Alexandria database"}, "ground_state": {"method": "r²SCAN+rVV10", "program": "our DFT code", "energy_above_hull_meV_per_atom": 53, "magnetic_order": "none"}, "notes_on_the_results": {"notes": ["Within 1.5 eV of the Fermi level the density of states, per eV and atom and averaged over about 0.1 eV, is highest (0.75) at −1.00 eV. It stays above half of that from −1.18 to −0.48 eV. Within 1.5 eV of the Fermi level it is lowest (0.070) at +0.85 eV."]}, "run_times": {"this_property": ["Our DFT code, r²SCAN+rVV10 single point with density of states (12 atoms, 4×4×4 k-mesh, 900-point k-mesh for the density of states): 70 s on 16 vCPUs (Intel Xeon)."]}}